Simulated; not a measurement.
{"formula": "Cs2Au3Tl", "space_group": "Pmma", "property": "band gap", "method": {"name": "HSE06, without phonons or spin–orbit coupling, but for the values that name the coupling", "program": "dft", "known_error": "In our tests HSE06 closed several narrow gaps, of up to 0.3 eV, and an optical one of 0.75 eV. A zero can also be false where the real crystal has a lower symmetry."}, "values": {"band_gap_eV": 0.0, "band_gap_with_spin_orbit_eV": 0.0}, "structure": {"cell": {"a": 5.907, "b": 6.972, "c": 9.245}, "sites": [["Cs", "2e", 0.25, 0, 0.3709], ["Cs", "2f", 0.25, 0.5, 0.1338], ["Au", "2a", 0, 0, 0], ["Au", "4k", 0.25, 0.2063, 0.7888], ["Tl", "2f", 0.25, 0.5, 0.5804]], "relaxed_in": "r²SCAN", "starting_structure": "a calculated one, made by putting other elements into a structure from the Materials Project or the Crystallography Open Database and relaxing it with the learned potential PET-OMat"}, "ground_state": {"method": "r²SCAN", "program": "dft", "energy_above_hull_meV_per_atom": 0, "band_gap_eV": 0.0, "band_gap_with_spin_orbit_eV": 0.0, "magnetic_order": "none"}, "notes_on_the_results": {"notes": ["The valence and conduction bands overlap, by at least 0.48 eV.", "When HSE06 is made self-consistent with spin–orbit coupling, any gap is still under 0.05 eV."]}, "run_times": {"this_property": ["HSE06 single point with band energies (12 atoms, 54 k-points, bands at 11 k-points): 38 s on 16 vCPUs (AMD EPYC).", "HSE06+SOC single point with band energies (12 atoms, 54 k-points, bands at 5 k-points): 5.7 min on 16 vCPUs (AMD EPYC).", "Together these used 1.7 vCPU-hours."]}}